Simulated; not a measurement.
{"formula": "Ca2NiPt3As4", "space_group": "P-4m2", "property": "optical response and colour of a metal", "method": {"name": "r²SCAN", "program": "dft", "known_error": "In our tests on 21 metals, its reflectance near 633 nm missed the measured one by 4 percentage points in the median, but by 19 to 28 in copper, TiN and AuAl₂, and in an earlier test by 38 in VN."}, "notes": ["The spectrum is that of independent particles, without local fields or spin–orbit coupling. The free electrons' damping isn't calculated, but taken as 0.1 eV. The transitions between bands are smeared by 0.1 eV, and their lifetimes, which would smooth peaks and dips, are left out.", "A reflectance is a flat surface's at normal incidence, and the colour is that of its mirror reflection in daylight. They and ε are means over polarisations. The film is free-standing and has that mean ε, and the sunlight is AM1.5G. The sphere is far smaller than the wavelength, and a value for a range is a mean over photon energy. The dip is the lowest clear local minimum from 390 to 750 nm, and its place is only rough.", "The lowest plasmon is taken as the first energy at which ε₁ rises through zero with an ε₂ under 2, or under 5 if that zero is sharp. The strongest peak of energy loss can lie far higher. Over 8 eV ε₁ often grazes zero, so the plasmon can be many eV wide, and another zero could have counted. Its energy hasn't been tested against measurement."], "values": {"unscreened_plasma_energy_of_free_electrons_eV": 3.93, "least_unscreened_plasma_energy_over_polarisations_eV": 3.25, "polarisation_of_plasmon_and_onset": "across c", "lowest_plasmon_eV": 16.94, "interband_onset_eV": null, "reflectance_percent": {"450 nm": 35, "550 nm": 45, "633 nm": 58, "650 nm": 58}, "permittivity_at_633_nm": {"ε1": -5.8, "ε2": 12}, "dip_in_reflectance": {"wavelength_nm": 460, "reflectance_percent": 35}, "interband_ε2": {"0.5 eV": 72, "0.75 eV": 38, "1 eV": 32, "1.25 eV": 30, "1.5 eV": 20, "2 eV": 11, "3 eV": 8.8, "5 eV": 7.1}, "plasmonic_quality_−ε1/ε2_at_633_nm": 0.48, "colour_CIELAB": {"L*": 74, "a*": 9, "b*": 14, "C*": 16}, "sunlight_absorbed_by_an_opaque_piece_percent": 43, "daylight_through_a_10_nm_film_percent": 45, "width_of_hyperbolic_range_eV": 0.0, "absorption_of_a_small_sphere_in_water_um2_per_um3": {"400 to 700 nm": 24, "700 to 1350 nm": 5.9}, "mean_interband_ε2_from_800_to_2500_nm": 36}, "structure": {"cell": {"a": 4.307, "c": 10.043}, "sites": [["Ca", "2g", 0, 0.5, 0.2436], ["Ni", "1a", 0, 0, 0], ["Pt", "1b", 0.5, 0.5, 0], ["Pt", "2g", 0, 0.5, 0.6297], ["As", "1c", 0.5, 0.5, 0.5], ["As", "1d", 0, 0, 0.5], ["As", "2g", 0, 0.5, 0.8732]], "relaxed_in": "r²SCAN", "starting_structure": "a calculated one from the Alexandria database"}, "ground_state": {"method": "r²SCAN", "program": "dft", "energy_above_hull_meV_per_atom": 127, "magnetic_order": "none"}, "notes_on_the_results": {"notes": ["The free electrons' plasma energy is 3.93 eV (4.2 across c and 3.2 along c). The plasmon is given for light polarised across c, where the crystal conducts best. That polarisation's ε₁ first rises through zero at 2.34 eV, but with an ε₂ of 7.1 that is too damped to count as a plasmon. The lowest zero that is sharp, or has little loss, is the plasmon at 16.94 eV.", "Up to 8 eV, the mean ε₂ of the transitions between bands has local peaks of 9.6 at 3.2 eV and 8.1 at 6.4 eV. For light polarised across c, the ε₂ of the transitions between bands is already over 1 at 0.3 eV, the lowest energy that is looked at, so no onset is given. A clear window, in which it stays under 1 just above the plasmon, is looked for only where the plasmon lies under 5 eV.", "Between 0.5 and 5 eV, a small sphere of it in water absorbs with its most prominent peak at 2.28 eV, where its cross-section for each volume is 31 μm² per μm³ and ε is −3.4 + 7.9i for the polarisation that absorbs most. By 5 eV that cross-section has risen further, to 41. The sphere's plasmon needs ε₁ near −3.5 and a small ε₂.", "From 7.20 eV to 8 eV, the highest that is looked at, ε₁ is negative for one polarisation and positive for another, and that is the widest of several such stretches. But to count as hyperbolic it has to be larger in size than ε₂ in both, and no such range is 0.05 eV wide. Within that stretch it comes nearest at 7.81 eV, where ε is −1.6 + 6.4i across c and 1.6 + 6.4i along c."]}, "run_times": {"this_property": ["r²SCAN single point with independent-particle optics (10 atoms, 294 k-points, 147-point k-mesh for the optics, 163 bands, k·p interpolation between the k-points): 2.6 min on 4 vCPUs (Intel Xeon)."]}}